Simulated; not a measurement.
{"formula": "FeCoZn", "space_group": "I4mm", "property": "magnetocrystalline anisotropy and orbital moments", "method": {"name": "r²SCAN with spin–orbit coupling, in the projected form, by second variation, summed by tetrahedra", "program": "dft", "known_error": "On 20 ferromagnetic metals in our tests, given their measured structures and orders, it had the measured easy direction for 16 and the anisotropy constant within a factor of two for 10, but another order can reverse its sign. r²SCAN has no unique form for spins that can tilt. On 60 random magnets with small cells, in the DFT code but with smearing, older PAW data and coarser k-meshes, the spin–orbit part in its multicollinear form, which we trust less, differed from the projected form's by a median of 21%, and had the other sign for 6. In the projected form, second variation came within 10% of self-consistent runs for 56 of the 58 of those that had both."}, "notes": ["The anisotropy is for 0 K, and includes the dipolar energy. We haven't tested the orbital moments against measurements.", "The remaining notes are on the crystal's structure and ground state.", "r²SCAN puts the magnetic metals Cr, Fe and Co too low in energy beside many of their compounds, so one that has been made can seem unstable, most of all where that element is among its competing phases.", "r²SCAN can give a metal moments that are too large, or that the real one lacks, and can choose the wrong order."], "values": {"anisotropy_constant_MJ_per_m3": -0.44, "anisotropy_energy_meV_per_magnetic_atom": -0.05, "easy_plane_at_right_angles_to": "c", "direction_is_clear_of_the_k_point_error": true, "field_that_turns_it_out_of_the_plane_T": 0.76, "spin_magnetisation_T": 1.46, "orbital_moments_μB": {"spins along c": {"Fe": 0.059, "Co": 0.068}, "spins along a": {"Fe": 0.068, "Co": 0.071}}}, "structure": {"cell": {"a": 2.947, "c": 8.355}, "sites": [["Fe", "2a", 0, 0, 0], ["Co", "2a", 0, 0, 0.3554], ["Zn", "2a", 0, 0, 0.6818]], "relaxed_in": "r²SCAN", "starting_structure": "a calculated one from the Alexandria database"}, "ground_state": {"method": "r²SCAN", "program": "dft", "energy_above_hull_meV_per_atom": 118, "magnetic_order": "ferromagnetic"}, "notes_on_the_results": {"notes": ["Spin–orbit coupling is added to the collinear state by second variation. In r²SCAN the spin moments within atomic spheres are Fe 2.97, Co 1.82, Zn −0.05 μB. The magnetic atoms are taken to be those of Fe and Co.", "The spins lie in the plane at right angles to c. Along c they cost 0.050 meV per magnetic atom more, so K = −0.44 MJ/m³, to within about 0.06 from the k-points and how they are summed.", "In meV per magnetic atom, the energy along a less that along c is made of −0.0177 from spin–orbit coupling in second variation with smearing, −0.0042 from removing the smearing and −0.0278 from the dipolar fields between the atoms (without a sample's shape). Half the change in each element's spin–orbit energy is Fe −0.0148, Co −0.0313, Zn +0.0297. That splits what two elements cause together equally between them, and would add up to the first part if second order were exact.", "Orbital moments are means over a site's atoms, projected on orthogonalised (Löwdin) atomic orbitals, in second variation, and positive where parallel to the atom's spin.", "As a magnet it has no easy axis, and so no magnetic hardness.", "The dipolar part is summed over the spin density of the run without spin–orbit coupling. It leaves out each atom's field on itself, taking an atom to be all the points that lie nearest to it. With touching spheres as the atoms, it would be −0.0279 meV per magnetic atom, in place of −0.0278.", "In its projected form, r²SCAN sees the spin density only along the direction that is being tested, so a tilt of the spins away from that direction has no exchange field.", "The finest k-mesh has 9,000 points. The directions' energies are summed on it by tetrahedra, which have no smearing but converge more slowly with the k-mesh. The density, the spin and orbital moments and the elements' shares have a Gaussian smearing of 0.1 eV. The PAW data and the cutoff, of 561 eV, are the defaults of the DFT code."]}, "run_times": {"this_property": ["r²SCAN single point (3 atoms, 1,125 k-points, spin-polarised): 11 s on 4 vCPUs (Intel Xeon).", "NumPy and SciPy, dipolar sum over the spin density: 1 s on 4 vCPUs (Intel Xeon).", "r²SCAN single point with force-theorem magnetic anisotropy, continued from the converged state (3 atoms, 1,125 k-points, 9,000-point k-mesh for the non-self-consistent bands, spin-polarised): 69 s on 4 vCPUs (Intel Xeon).", "Together these used 5.4 vCPU-minutes."]}}